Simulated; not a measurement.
{"formula": "BaCrSn2Cl8", "space_group": "P-1", "property": "magnetic ground state among collinear orders", "method": {"name": "r²SCAN+U+rVV10 (U = 1 eV on Cr)", "program": "dft", "known_error": "On oxides and halides with a U in our tests, it told rightly whether a magnet has a net moment or is an antiferromagnet in 158 of 184, missed measured ordered moments by 0.3 μB on average, and gave an order to 10 of 11 that really have none. Its competing phases and elements may have used any of our builds. Put on one zero, their energies agreed within 0.13 meV per atom in nine of ten, but about one magnetic run in fifty ended in another state."}, "notes": ["The moments are spins alone, and a site's is that within a sphere whose radius is about 0.4 of its atom's shortest bond.", "The values with spin–orbit coupling rest on a further run, with no atom moved and the spins started along c. All the others leave it out.", "In our tests on five chlorides and bromides, the gap in r²SCAN with a U was up to 1.5 eV too narrow."], "caution": "Some of these results are doubtful; see the notes after them.", "structure": {"cell": {"a": 6.005, "b": 6.672, "c": 8.773, "alpha": 88.85, "beta": 88.88, "gamma": 86.81}, "sites": [["Ba", "1a", 0, 0, 0], ["Cr", "1b", 0, 0, 0.5], ["Sn", "2i", 0.5287, 0.4964, 0.7258], ["Cl", "2i", 0.216, 0.8309, 0.7004], ["Cl", "2i", 0.2601, 0.8989, 0.2989], ["Cl", "2i", 0.2502, 0.3452, 0.5494], ["Cl", "2i", 0.2768, 0.3569, 0.9548]], "relaxed_in": "r²SCAN+U+rVV10 (U = 1 eV on Cr)", "starting_structure": "a calculated one from the Alexandria database"}, "values": {"magnetic_order": "antiferromagnetic", "kind_of_order_is_decided_in_this_method": true, "net_moment_μB_per_formula_unit": 0.0, "site_moments_μB": {"Cr": [3.47, -3.47]}, "with_spin_orbit": {"sizes_of_spin_moments_μB": {"Cr": 3.47}}, "without_it_on_the_same_k_points": {"sizes_of_spin_moments_μB": {"Cr": 3.47}}, "list_of_orders": [{"order": "the ground state's order (spins opposed in all of the Cr–Cr pairs at 6.01 Å, all at 6.67 Å and all at 8.77 Å)", "energy_meV_per_magnetic_atom": -0.6}, {"order": "spins opposed in none of the Cr–Cr pairs at 6.01 Å, all at 6.67 Å and all at 8.77 Å", "energy_meV_per_magnetic_atom": -0.5}, {"order": "spins opposed in all of the Cr–Cr pairs at 6.01 Å, all at 6.67 Å and none at 8.77 Å", "energy_meV_per_magnetic_atom": -0.5}, {"order": "spins opposed in all of the Cr–Cr pairs at 6.01 Å, none at 6.67 Å and all at 8.77 Å", "energy_meV_per_magnetic_atom": -0.5}, {"order": "parallel spins", "energy_meV_per_magnetic_atom": 0}]}, "ground_state": {"method": "r²SCAN+U+rVV10", "program": "dft", "energy_above_hull_meV_per_atom": 84}, "notes_on_the_results": {"notes": ["By their coarse meshes of k-points, the list's energies can be several meV off.", "The lowest orders that were compared lie within 1 meV per magnetic atom of each other, so in this method the crystal would order only below about 10 K, if at all, unless other pairs of spins couple more strongly.", "Spins are opposed in all of the Cr–Cr pairs at 6.01 Å and in all at 6.67 Å. The spins form alternating (111) layers, 4.1 Å apart. With its spins parallel, the net moment is 4.00 μB per formula unit, which counts the spin outside the spheres too.", "This is the lowest state found from 12 collinear starts. The list's distances and energies, per Cr, are from rougher runs with fewer k-points, on the structure relaxed from parallel spins. With the full k-points, and relaxed only where that promised a gain, this state lies 0.6 meV per Cr below parallel spins. Relaxing this order promised next to no gain, so its structure is the one to which the parallel start relaxed. The list leaves out further states, from −0.4 up.", "The electrons with a U may settle in several states, and this is the lowest that a search found in this cell."]}}